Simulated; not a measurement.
{"formula": "K6PuO6", "space_group": "R-3", "property": "effective masses", "method": {"name": "r²SCAN without spin–orbit coupling or phonons, as the bare bands' conductivity masses, averaged over each edge's carriers at 300 K", "program": "The DFT code and BoltzTraP2 26.3.1"}, "notes": ["A carrier's mass is the harmonic mean over directions.", "The distance to the next band is the least at one k-point, among the states within 0.1 eV of the edge.", "A density-of-states mass is that of one band with both spins which would hold as many carriers.", "The moments are held in their order, which a real crystal may have lost at 300 K. Another order, even of nearly the same energy, can halve or double a heavy mass.", "Values are capped at 50 mₑ. A heavier mass is only rough, and the interpolation's noise can make it far too light.", "In reality an actinide's 5f bands are much changed by spin–orbit coupling and by correlation, which are left out, so the figures for any edge that is made of them are only a rough guide.", "Coordinates of k are in the reciprocal axes of the conventional cell.", "The remaining notes are on the crystal's structure and ground state.", "A partly filled 5f shell has several states in r²SCAN, and a calculation can end in one that is up to 0.1 eV per atom above the lowest, with another gap and another ranking of the magnetic orders.", "r²SCAN puts the filled 5f levels of plutonium too high and the empty ones too low, so the real gap may be much wider than r²SCAN's, as it was by 1.5 to 2 eV in our tests of three dioxides.", "The ground state's two gaps alone don't show whether spin–orbit coupling has inverted the bands.", "With spin–orbit coupling a gap in r²SCAN is usually too narrow, unless the bands are inverted, so it needn't be nearer the real one than the gap without.", "r²SCAN can choose the wrong magnetic order, or give one to a crystal that really has none."], "caution": "Some of these results are doubtful; see the notes after them.", "values": {"electron_mass_mₑ": "over 50", "electron_masses_by_direction_mₑ": {"in the ab plane": 48, "along c": "over 50"}, "electron_density_of_states_mass_mₑ": 21, "effective_density_of_conduction_states_at_300_K_per_cm3": 2.4e+21, "conduction_bottom_at": "Γ", "distance_to_the_next_conduction_band_of_its_spin_eV": 0.0, "distance_to_the_conduction_bottom_of_the_other_spin_eV": 0.64, "hole_mass_mₑ": "over 50", "hole_masses_by_direction_mₑ": {"in the ab plane": "over 50", "along c": "over 50"}, "hole_density_of_states_mass_mₑ": 14, "effective_density_of_valence_states_at_300_K_per_cm3": 1.3e+21, "valence_top_at": "zone-boundary point k = (0, 1, 0.5)", "distance_to_the_next_valence_band_of_its_spin_eV": 0.81, "distance_to_the_valence_top_of_the_other_spin_eV": 1.43}, "structure": {"cell": {"a": 10.155, "c": 8.17}, "sites": [["K", "18f", 0.0478, 0.2602, 0.6627], ["Pu", "3a", 0, 0, 0], ["O", "18f", 0.0366, 0.1835, 0.1499]], "relaxed_in": "r²SCAN", "starting_structure": "a guess, made by putting other elements into another crystal's structure, and relaxing or resizing it with learned potentials"}, "ground_state": {"method": "r²SCAN", "program": "dft", "energy_above_hull_meV_per_atom": 0, "magnetic_order": "ferromagnetic", "kind_of_order_is_decided_in_this_method": false}, "notes_on_the_results": {"notes": ["Spin–orbit coupling, which is left out, takes much of r²SCAN's gap, so the real masses may be far from these, and even several times lighter.", "Electrons, whose edge lies at Γ: 48.0 mₑ in the ab plane and 71 along c, with a harmonic mean of 54. Their density-of-states mass, that of one band with both spins which would hold as many carriers as all their valleys do, is 20.7 mₑ. Two bands of one spin meet at the edge, to within 5 meV. The other spin's edge lies about 0.64 eV higher.", "Holes, whose edge lies at the zone-boundary point k = (0, 1, 0.5): 83 mₑ in the ab plane and 140 along c, with a harmonic mean of 95. Their density-of-states mass, that of one band with both spins which would hold as many carriers as all their valleys do, is 14.0 mₑ. At the edge's own wavevector, the next band of its spin lies 0.87 eV lower. Among the states within 0.1 eV of the edge, that vertical distance falls to about 0.81 eV. The other spin's edge lies about 1.43 eV lower.", "The gap of these bands, 0.94 eV, is well under HSE06's, 2.71, so their edges may be other states than the real ones, or have other shapes.", "The remaining notes are on the crystal's structure and ground state.", "The ground state's moments on plutonium are the spins alone, without the orbital moments that spin–orbit coupling brings. The real moments on plutonium, and their order, may be quite different, or they may vanish.", "The magnetic order is undecided, since the lowest states are too close to rank with confidence."], "on_the_method": {"known_error": "We have no test on magnets or on bands as narrow as its electrons' and holes', whose masses depend strongly on the functional, and whose real carriers often hop as small polarons."}}, "run_times": {"this_property": ["r²SCAN single point with band energies, 4 runs (13 atoms, 6×6×6 k-mesh, spin-polarised): from 24 s (bands at 40 k-points) to 37 s (bands at 320 k-points) on 16 vCPUs (AMD EPYC), summing to 2.0 min.", "BoltzTraP2, band interpolation and Boltzmann transport (13 atoms, 4 bands, 40 irreducible k-points): 5 s on 4 vCPUs (AMD EPYC).", "Together these used 32 vCPU-minutes."]}}